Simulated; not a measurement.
{"formula": "Ca2AlO3F", "space_group": "P4/nmm", "property": "spin–orbit splittings at the band edges", "method": {"name": "r²SCAN with spin–orbit coupling", "program": "dft", "known_error": "In our tests on 11 semiconductors with no atom heavier than tellurium, r²SCAN's split-off energies were typically 5% under the measured ones (in Carrier and Wei, arXiv:cond-mat/0403409), while its gaps are usually too narrow, and its spin splittings have had only one test against measurement (Sakano et al., arXiv:1205.3005)."}, "notes": ["The bands, and so the gap, were made self-consistent with spin–orbit coupling, with no atom moved.", "The crystal has an inversion, which with time reversal keeps every level twofold, so no band's spins are split.", "The remaining notes are on the crystal's structure and ground state.", "The gap in r²SCAN is typically 20 to 30% too narrow, by our tests."], "structure": {"origin_choice": 2, "cell": {"a": 3.636, "c": 12.302}, "sites": [["Ca", "2c", 0.25, 0.25, 0.1013], ["Ca", "2c", 0.25, 0.25, 0.3763], ["Al", "2c", 0.25, 0.25, 0.7698], ["O", "2c", 0.25, 0.25, 0.9168], ["O", "4f", 0.75, 0.25, 0.2563], ["F", "2c", 0.25, 0.25, 0.5645]], "relaxed_in": "r²SCAN", "starting_structure": "a calculated one from the Open Quantum Materials Database"}, "values": {"r²SCAN_gap_without_the_coupling_eV": 4.45, "r²SCAN_gap_with_the_coupling_eV": 4.45, "valence_top_at": "A", "conduction_bottom_at": "Γ", "valence_spin_splitting_meV": 0, "valence_spin_splitting_coefficient_α_eV_Å": 0, "conduction_spin_splitting_meV": 0, "conduction_spin_splitting_coefficient_α_eV_Å": 0}, "ground_state": {"method": "r²SCAN", "program": "dft", "energy_above_hull_meV_per_atom": 23, "magnetic_order": "none"}, "notes_on_the_results": {"notes": ["Without the coupling, neither edge is a threefold level that lies clear of the other bands, so no split-off energy is given."]}, "run_times": {"this_property": ["r²SCAN+SOC single point with band energies (14 atoms, 64 k-points, with a search for the band edges over many further k-points): 10 s on 16 vCPUs (AMD EPYC)."]}}